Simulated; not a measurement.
{"subject": "Segregation of B in place of Si to the Σ3 (112)[1-10] symmetric tilt boundary of CoSi2 (fluorite)", "series": ["Guests in place of Si at the Σ3 (112)[1-10] symmetric tilt boundary of CoSi2 (fluorite), in which the guest changes", "B in place of Si at the grain boundaries of CoSi2 (fluorite), in which the boundary changes"], "method": "Plane-wave PAW r²SCAN, at a cutoff of 510 eV, with no spin–orbit coupling, zero-point energy or entropy. The periodic cell has 198 sites and one guest for every 1.04 nm² of the boundary, 9.2 Å from its images. Its size is fixed, and its second boundary, whose atoms are held, is 12.1 Å away. The learned potential PET-MAD proposed forms at the boundary from 91 starts. r²SCAN relaxed 6 of those forms, mostly the likeliest to be lowest. The perfect crystal, in a cell of 96 sites, was searched likewise. Throughout, the perfect crystal included, the guest replaces one Si atom. It may prefer another sort of site, which isn't compared here. A guest beside a vacancy wasn't tried, and a large one may lie lower there. Relaxations ran to 0.015 eV/Å, looser than the program's default, on 4 k-points with a Gaussian smearing of 0.25 eV. Each energy is a single point on 24 k-points, at a smearing of 0.15 eV, with a search for lower electronic states, extrapolated to no smearing. In those the program solves a few k-points and interpolates to the rest, which isn't its default, and the search's trials take a coarser mesh. The other cells' meshes are about as dense. The other methods are such single points on r²SCAN's lowest structures, scaled to their own volume of CoSi2: PBEsol (390 eV, lengths × 0.9993) and RPBE (390 eV, lengths × 1.0144). Neighbours are an element's atoms up to 1.25 times as far as its nearest. A segregation energy is a form's energy less that of the guest's lowest form in the perfect crystal, so a negative one means that the boundary binds it. Whether the guest would dissolve or precipitate isn't tested.", "known_errors": "In our tests on 6 cases in conducting compounds, twice the area moved the lowest segregation energy by 0.03 eV on average (3% of the mean size, and at most 0.05 eV), and the change in the work of separation by 0.02 eV on average (2% of the mean size, and at most 0.03 eV). Harder searches on other potentials found a form over 0.05 eV lower, in the bulk or at the boundary, in 1 of 20 random cases, and on the faces in 1 of 20. The wider cells were of NiAl, RuAl and TiN, the searches were in those, ZrN and TaN, and neither had a silicide or an antisite. ", "lab_check": "Too few measurements could be compared to pass or fail our segregation energies in conducting compounds. Against the only one, a loosely measured free energy in NiAl, r²SCAN bound the guest too strongly, by 438% of the measured size.", "clean_boundary": {"method": "r²SCAN", "crystal": "fluorite", "sigma": 3, "disorientation_deg": 60.0, "energy_J_m2": 0.712, "excess_volume_A": 0.14, "work_of_separation_J_m2": 3.52, "roomiest_hole_radius_A": 2.33, "roomiest_hole_radius_in_the_bulk_A": 2.3, "repeat_in_coincidence_cells": 1, "found_by": "A search of 869 trials on interatomic potentials, ranked by the learned PET-MAD, varied the grains' slide, the boundary's number of atoms and its repeat, at the crystal's composition. r²SCAN relaxed the lowest candidates, and this is the lowest of those that ended soundly, or the simplest that ties with it."}, "in_the_perfect_crystal": [{"form": "in place of Si", "r²SCAN": {"site_without_the_guest": {"neighbours": "4 Co at a mean 2.30 Å and 6 Si at a mean 2.66 Å", "Voronoi_volume_A3": 13.5}, "guest_off_that_site_A": 0.49, "guest_to_neighbours_A": {"Co": [1.98, 2.11, 2.11, 2.12], "Si": [2.33, 2.33, 2.33]}, "guest_Voronoi_volume_A3": 10.9, "largest_move_of_the_host_A": 0.44, "guest_Bader_charge_e": -0.28}}], "at_the_boundary": [{"form": "in place of Si, 1.2 Å from the plane", "such_places_per_nm2": 2.89, "r²SCAN": {"site_without_the_guest": {"neighbours": "4 Co at a mean 2.30 Å and 6 Si at a mean 2.71 Å", "Voronoi_volume_A3": 13.7}, "guest_off_that_site_A": 0.38, "guest_to_neighbours_A": {"Co": [1.95, 2.02, 2.14, 2.14], "Si": [2.3, 2.33, 2.33]}, "guest_Voronoi_volume_A3": 10.8, "largest_move_of_the_host_A": 0.51, "guest_Bader_charge_e": -0.3, "segregation_energy_eV": -0.94}}, {"form": "in place of Si, 0.8 Å from the plane", "such_places_per_nm2": 2.89, "r²SCAN": {"site_without_the_guest": {"neighbours": "4 Co at a mean 2.40 Å and 6 Si at a mean 2.68 Å", "Voronoi_volume_A3": 14.1}, "guest_off_that_site_A": 0.88, "guest_to_neighbours_A": {"Co": [1.95, 2.09, 2.09], "Si": [2.14, 2.24, 2.25, 2.47]}, "guest_Voronoi_volume_A3": 10.2, "largest_move_of_the_host_A": 1.22, "guest_Bader_charge_e": -0.79, "segregation_energy_eV": -0.65}}, {"form": "in place of Si, 0.1 Å from the plane (the tightest site)", "such_places_per_nm2": 2.89, "r²SCAN": {"site_without_the_guest": {"neighbours": "5 Co at a mean 2.35 Å and 6 Si at a mean 2.77 Å", "Voronoi_volume_A3": 13.2}, "guest_off_that_site_A": 0.37, "guest_to_neighbours_A": {"Co": [2.16, 2.16, 2.17, 2.17, 2.22], "Si": [2.4, 2.52, 2.52, 2.81]}, "guest_Voronoi_volume_A3": 11.2, "largest_move_of_the_host_A": 0.47, "guest_Bader_charge_e": -0.3, "segregation_energy_eV": -0.61}}, {"form": "in place of Si, 1.4 Å from the plane", "such_places_per_nm2": 2.89, "r²SCAN": {"site_without_the_guest": {"neighbours": "3 Co at a mean 2.26 Å and 6 Si at a mean 2.57 Å", "Voronoi_volume_A3": 13.3}, "guest_to_neighbours_A": {"Co": [2.19, 2.19, 2.2], "Si": [2.21, 2.48, 2.48, 2.49, 2.49, 2.58]}, "guest_Voronoi_volume_A3": 11.7, "largest_move_of_the_host_A": 0.21, "guest_Bader_charge_e": -0.43, "segregation_energy_eV": -0.6}}, {"form": "in place of Si, on the plane (the roomiest site)", "such_places_per_nm2": 2.89, "r²SCAN": {"site_without_the_guest": {"neighbours": "3 Co at a mean 2.29 Å and 5 Si at a mean 2.64 Å", "Voronoi_volume_A3": 15.8}, "guest_to_neighbours_A": {"Co": [2.02, 2.04, 2.41], "Si": [2.37, 2.5, 2.51, 2.67, 2.67]}, "guest_Voronoi_volume_A3": 13.7, "largest_move_of_the_host_A": 0.28, "guest_Bader_charge_e": -0.23, "segregation_energy_eV": -0.45}}, {"form": "in place of Si, 2.2 Å from the plane", "such_places_per_nm2": 2.89, "r²SCAN": {"site_without_the_guest": {"neighbours": "4 Co at a mean 2.30 Å and 6 Si at a mean 2.66 Å", "Voronoi_volume_A3": 13.4}, "guest_off_that_site_A": 0.49, "guest_to_neighbours_A": {"Co": [1.97, 2.01, 2.01, 2.18], "Si": [2.22, 2.38, 2.38]}, "guest_Voronoi_volume_A3": 10.6, "largest_move_of_the_host_A": 0.56, "guest_Bader_charge_e": -0.25, "segregation_energy_eV": -0.41}}], "lowest_form": {"segregation_energy_eV": {"r²SCAN": -0.94, "PBEsol": -0.92, "RPBE": -0.73}, "agreement": "The methods agree on the sign. In r²SCAN, PBEsol and RPBE the boundary binds the guest. They span 0.21 eV, or 22% of the largest."}, "cohesion": {"method": "The cell is parted at the weakest cut that was found for the clean boundary (others may be as weak) by 13 Å of vacuum, with a dipole correction, and relaxed. The change in the work of separation is the guest's energy on the faces less that in its lowest form at the boundary (Rice and Wang's measure), so a positive one strengthens it and a negative one embrittles it. This is ideal brittle parting, with no plasticity, and it matters only as far as the guest gathers there. r²SCAN relaxed 5 of the potential's forms on the faces.", "lab_check": "Too few measurements could be compared to pass or fail our changes to cohesion in conducting compounds. r²SCAN had the right sign for 0 of 2 guests that mechanical tests find to strengthen NiAl's boundaries, or for 2 of 2 with the guest left where the cut finds it. No other compound was checked.", "doubts": ["Some of these results are doubtful; see the notes after them."], "with_the_guest_in_its_lowest_form_on_or_just_under_either_face": {"form": "in place of Si, 2.7 Å beneath the outermost plane of a face that ends in Co and Si", "r²SCAN": {"site_without_the_guest": {"neighbours": "4 Co at a mean 2.26 Å and 5 Si at a mean 2.64 Å", "Voronoi_volume_A3": 13.6}, "guest_off_that_site_A": 0.63, "guest_to_neighbours_A": {"Co": [1.89, 2.01, 2.04, 2.04], "Si": [2.31, 2.31, 2.38]}, "guest_Voronoi_volume_A3": 9.8, "largest_move_of_the_host_A": 0.97, "guest_Bader_charge_e": -0.33, "change_in_work_function_eV": 0.07, "segregation_energy_eV": -1.38}, "change_in_work_of_separation_eV_per_guest": {"r²SCAN": -0.44, "PBEsol": -0.34, "RPBE": -0.34}, "at_this_coverage": {"r²SCAN": {"J_m2": -0.07, "percent_of_the_clean_work": -1.9}}, "agreement": "The methods agree on the sign. In r²SCAN, PBEsol and RPBE it lowers the work of separation of the boundary. They span 0.10 eV, or 23% of the largest."}, "with_the_guest_left_where_that_cut_finds_it": {"form": "in place of Si, 0.6 Å beneath the outermost plane of a face that ends in Si, though open to the vacuum", "r²SCAN": {"site_without_the_guest": {"neighbours": "2 Co at a mean 2.21 Å and 3 Si at a mean 2.56 Å"}, "guest_off_that_site_A": 0.59, "guest_to_neighbours_A": {"Co": [1.97, 1.97], "Si": [2.14, 2.19, 2.19]}, "largest_move_of_the_host_A": 0.28, "guest_Bader_charge_e": -0.69, "change_in_work_function_eV": 0.09, "segregation_energy_eV": -1.03}, "change_in_work_of_separation_eV_per_guest": {"r²SCAN": -0.1, "PBEsol": -0.05, "RPBE": -0.09}, "at_this_coverage": {"r²SCAN": {"J_m2": -0.02, "percent_of_the_clean_work": -0.4}}, "agreement": "In r²SCAN and RPBE it lowers the work of this parting, which isn't the easiest. In PBEsol the value is within 0.05 eV of zero. They span 0.05 eV, or 50% of the largest."}, "notes_on_the_results": {"doubts": ["In r²SCAN, on the faces, the final single point has forces of up to 0.58 eV/Å, so the form may lie somewhat lower.", "So its faces are metastable, and the value of a guest that disturbs them is unsure by up to about 0.9 eV."]}}, "structure": {"about": "The lowest form at the boundary, relaxed in r²SCAN, in Å, from the guest outwards. The boundary is normal to z.", "cell": [[11.276, 0.0, 0.0], [0.0, 9.207, 0.0], [0.0, 0.0, 24.144]], "atoms": "B 0.00 0.00 0.00; Co 0.00 -0.74 1.81; Co 0.00 1.94 -0.54; Co 1.55 -0.15 -1.46; Co -1.56 -0.15 -1.47; Si 0.00 1.55 1.70; Si -1.79 -1.38 0.59; Si 1.79 -1.38 0.59; Si 0.00 0.83 -2.85; Si 1.90 2.19 -1.77; Si -1.89 2.19 -1.77; Si -1.88 0.09 2.84; Si 1.88 0.09 2.84; Si 0.00 -3.02 1.65; Si -1.73 -2.56 -1.60; Si 1.73 -2.56 -1.60; Si 3.63 0.08 -0.36; Si -3.64 0.08 -0.35; Si -1.84 3.13 0.62; Si 1.85 3.13 0.62; Co -1.86 2.40 2.76; Co 1.86 2.40 2.76; Co -3.73 -0.71 1.70; Co 0.00 3.14 -2.73; Co 3.73 -0.71 1.70; Co -1.83 -3.74 0.40; Co 1.83 -3.74 0.39; Si 0.00 -1.45 3.95; Si -1.85 -0.71 -3.81; Si 1.85 -0.71 -3.81; Si -3.76 1.63 1.71; Si 3.76 1.63 1.71; Co -3.77 2.40 -0.43; Co 3.77 2.40 -0.43; Si 0.00 4.48 -0.64; Si -3.74 0.72 -2.74; Si 3.74 0.72 -2.74; Si 0.00 -3.81 -2.92; Co 0.00 0.08 -4.95; Si 0.00 3.16 3.87; Si -3.72 -2.99 1.60; Si 3.73 -2.99 1.60; Co -1.88 -2.99 -3.82; Co 1.89 -2.99 -3.82; Co 0.00 -3.75 3.81; Co -1.89 -0.66 5.01; Co 1.89 -0.66 5.01; Si 0.00 -2.23 -4.96; Si 0.00 2.38 -4.94; Si -1.88 1.64 4.95; Si 1.88 1.64 4.95; Si -1.87 -4.49 2.68; Si 1.87 -4.49 2.68; Co -3.74 3.09 -2.75; Co 3.75 3.09 -2.75; Si -3.75 -1.43 3.88; Si 3.76 -1.43 3.88; Si -1.88 3.87 -3.87; Si 1.88 3.87 -3.88; Si -5.64 -1.34 0.56; Co 5.64 -0.14 -1.57; Si -3.75 -4.51 -0.58; Si 3.75 -4.51 -0.58; Si -1.88 -2.97 4.90; Si 1.89 -2.97 4.90; Si -3.74 -3.82 -2.90; Si 3.75 -3.82 -2.90; Si 0.00 0.11 6.08; Co -3.74 0.05 -4.89; Co 3.75 0.05 -4.89; Si -3.75 3.16 3.86; Si 3.75 3.16 3.86; Si -5.64 0.09 2.79; Si -5.64 2.23 -1.79; Si -1.88 0.82 -6.04; Si 1.89 0.82 -6.04; Si -5.64 -2.59 -1.59; Co -3.75 -3.74 3.78; Co 3.75 -3.74 3.78; Co 0.00 2.40 6.06; Si -5.64 3.21 0.65; Si -3.76 -2.24 -4.95; Si 3.76 -2.24 -4.95; Si -3.76 2.36 -4.94; Si 3.76 2.36 -4.94; Co -5.64 2.41 2.78; Co -5.64 -3.66 0.43; Si -5.64 -0.72 -3.84; Co -1.88 3.13 -6.01; Co 1.89 3.13 -6.01; Si -3.76 0.11 6.07; Si 3.77 0.11 6.07; Si 0.00 -0.70 -7.13; Si -1.87 -3.77 -6.02; Si 1.88 -3.77 -6.02; Co -5.64 -3.01 -3.81; Si 0.01 -4.51 5.99; Si -1.88 -1.42 7.13; Co -3.76 2.40 6.05; Si 1.89 -1.42 7.13; Co 3.76 2.40 6.05; Co -5.64 -0.66 4.97; Si -5.64 -4.47 2.68; Si -5.63 1.64 4.95; Co 0.00 -3.00 -7.10; Si -5.64 3.85 -3.87; Si -1.88 3.18 7.12; Si 1.88 3.18 7.12; Si -5.64 -2.97 4.88; Si -3.75 -0.70 -7.10; Si 3.76 -0.70 -7.10; Si 0.00 3.90 -7.10; Co -1.88 -3.73 7.07; Co 1.89 -3.73 7.07; Si -5.64 0.81 -6.01; Co 0.01 -0.68 8.31; Si -3.75 -4.50 5.97; Si 3.76 -4.50 5.97; Si 0.00 1.73 8.22; Co -1.88 0.06 -8.23; Co 1.89 0.06 -8.23; Co -3.76 -3.01 -7.10; Co 3.77 -3.01 -7.10; Si 0.01 -2.96 8.11; Si -1.88 -2.24 -8.19; Si 1.89 -2.24 -8.19; Si -1.88 2.35 -8.18; Si 1.88 2.35 -8.18; Co -5.63 3.12 -6.02; Si -3.76 3.90 -7.10; Si 3.76 3.90 -7.10; Si -5.63 -3.78 -6.01; Co -3.76 -0.67 8.31; Co 3.77 -0.67 8.31; Si -5.63 -1.42 7.11; Si -3.75 1.73 8.22; Si 3.76 1.73 8.22; Si -1.87 0.21 9.16; Si 1.88 0.21 9.16; Si 0.00 0.79 -9.34; Si -3.76 -2.96 8.10; Si 3.77 -2.96 8.10; Si -5.63 3.18 7.12; Co 0.00 3.11 -9.26; Co -5.63 -3.73 7.06; Co -1.87 2.50 9.35; Co 1.88 2.50 9.35; Co -5.63 0.06 -8.21; Si 0.00 -3.78 -9.26; Si -3.76 0.79 -9.34; Si 3.77 0.79 -9.34; Si -5.63 -2.24 -8.19; Si -5.63 2.35 -8.18; Si -1.87 -4.34 9.26; Si 1.88 -4.34 9.26; Co -3.76 3.11 -9.26; Co 3.76 3.11 -9.26; Si 0.00 -0.95 10.54; Si -1.88 -0.70 -10.40; Si 1.88 -0.70 -10.40; Si -3.76 -3.79 -9.26; Si 3.76 -3.79 -9.26; Si -5.63 0.21 9.16; Co 0.00 -3.35 10.40; Co -1.88 -2.99 -10.36; Co 1.88 -2.99 -10.36; Si 0.00 3.47 10.39; Co -5.63 2.50 9.35; Si -1.88 3.88 -10.34; Si 1.88 3.88 -10.34; Si -3.75 -0.95 10.54; Si 3.76 -0.95 10.54; Co -3.75 -3.35 10.40; Co 3.76 -3.35 10.40; Si -3.75 3.47 10.39; Si 3.76 3.47 10.39; Co 0.00 0.01 -11.60; Si 0.00 2.34 -11.39; Si -5.63 -4.34 9.26; Si -1.87 0.83 11.50; Si 1.88 0.83 11.50; Si 0.00 -2.32 -11.51; Si -5.63 -0.70 -10.39; Co -5.63 -2.99 -10.36; Co -3.76 0.02 -11.60; Co 3.76 0.02 -11.60; Si -3.75 2.34 -11.39; Si 3.76 2.34 -11.39; Co -1.87 3.10 11.68; Co 1.88 3.10 11.68; Si -3.76 -2.32 -11.51; Si 3.76 -2.32 -11.51; Si -5.63 3.88 -10.34; Si -1.87 -3.79 11.71; Si 1.88 -3.79 11.71; Si -5.63 0.83 11.50; Co -5.63 3.10 11.68; Si -5.63 -3.79 11.71"}, "run_times": ["relaxations with the learned potential PET-MAD, which propose the guest's sites, 3 runs (96 to 198 atoms): 112 to 868 s each on 16 vCPUs (AMD EPYC).", "r²SCAN relaxation, 15 runs (96 to 198 atoms): 70 to 864 s each on 8 vCPUs (AMD EPYC, Intel Xeon).", "r²SCAN single point, with a search for lower electronic states, in the DFT code, 2 runs (96 atoms): 477 to 2,206 s each on 8 vCPUs (AMD EPYC, Intel Xeon).", "PBEsol stresses of the perfect crystal, for its lattice, in the DFT code (3 atoms): 6 s on 16 vCPUs (AMD EPYC).", "PBEsol single point, with a search for lower electronic states, in the DFT code, 2 runs (96 atoms): 151 to 176 s each on 8 vCPUs (AMD EPYC).", "RPBE stresses of the perfect crystal, for its lattice, in the DFT code (3 atoms): 6 s on 16 vCPUs (AMD EPYC).", "RPBE single point, with a search for lower electronic states, in the DFT code, 2 runs (96 atoms): 163 to 259 s each on 8 vCPUs (AMD EPYC, Intel Xeon).", "r²SCAN single point, with a search for lower electronic states, in the DFT code, 7 runs (198 atoms): 902 to 2,758 s each on 16 vCPUs (AMD EPYC, Intel Xeon).", "PBEsol single point, with a search for lower electronic states, in the DFT code (198 atoms): 274 s on 16 vCPUs (AMD EPYC 9R45).", "PBEsol single point, with a search for lower electronic states, in the DFT code, 2 runs (198 atoms): 26 to 36 s each on one H200.", "RPBE single point, with a search for lower electronic states, in the DFT code (198 atoms): 560 s on 16 vCPUs (Intel Xeon 6975P-C).", "RPBE single point, with a search for lower electronic states, in the DFT code, 2 runs (198 atoms): 25 to 41 s each on one H200.", "r²SCAN relaxation (198 atoms): 17 s on one H200.", "r²SCAN relaxation, 7 runs (198 atoms): 233 to 831 s each on 16 vCPUs (AMD EPYC, AMD EPYC 9R45, Intel Xeon, Intel Xeon 6975P-C).", "r²SCAN single point, with a search for lower electronic states, in the DFT code (198 atoms): 78 s on one H200.", "r²SCAN single point, with a search for lower electronic states, in the DFT code, 2 runs (198 atoms): 2,140 to 5,131 s each on 32 vCPUs (Intel Xeon).", "PBEsol single point, with a search for lower electronic states, in the DFT code, 2 runs (198 atoms): 38 to 54 s each on one H100.", "RPBE single point, with a search for lower electronic states, in the DFT code, 2 runs (198 atoms): 34 to 45 s each on one H100."]}